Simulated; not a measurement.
{"series": "dissociative adsorption, as the site changes (reaction: H₂S(g) → SH* + H*; crystal: InAs; face: (001)-β2(2×4); cover of the other sites: none)", "what_changes": "the site", "about": "These values are gathered from the members' own records, and the series may have further members that aren't given here. A pair of members is compared in the methods that have both. The methods disagree on it if two put it in opposite orders, each by more than any stated margin, and it's otherwise too close to tell if one is within that margin. Signs are counted likewise. A percentage is null where the mean size is within the margin. Agreement between methods doesn't show that they're right.", "quantities": [{"quantity": "the barrier from the lowest earlier minimum on the surface to the saddle, in eV"}, {"quantity": "the largest rise on the whole way from the reactants to the products, any desorption included, in eV"}, {"quantity": "the saddle's energy from the gas, in eV", "methods_and_checks": ["Plane-wave PAW DFT on slabs in the DFT code, with no zero-point terms. A learned potential proposed the structures, r²SCAN+rVV10 converged them, and any other method is a single point on those. This sort of step missed our check against measurements. Against 3 measured activation energies of hydrides' and HCl's sticking on Si(001) and Ge(001), with zero-point terms added and the lowest of our mechanisms for each, r²SCAN+rVV10 was off by 0.33 eV on average (98% of their mean size), and too low in each. On the same structures the error was 0.26 eV (77%) in HSE06-D3(BJ), 0.21 eV (62%) in rev-vdW-DF2, 0.19 eV (57%) in RPBE. An apparent activation energy of sticking is only a rough measure of the saddle's energy from the gas. RPBE has no dispersion term, so can put a state that dispersion binds, as it does a large adsorbed molecule, far too high. The methods' agreement is therefore also counted without it."], "members": [{"member": "at a threefold atom at the trench's edge and the dimer atom that it bears (bare In and bare As)", "r²SCAN+rVV10": 0.01, "HSE06-D3(BJ)": 0.0, "rev-vdW-DF2": 0.13, "RPBE": 0.47}, {"member": "at the two atoms of one dimer (bare As and bare As)", "note": "Its own record lists a doubt. Its barrier is out of a deeper well, in which a bond has already changed. ", "r²SCAN+rVV10": 0.56, "HSE06-D3(BJ)": 0.57, "rev-vdW-DF2": 0.52, "RPBE": 0.96}], "agreement": {"margin": 0.03, "all methods but RPBE": {"on_each_member's_sign": {"agree": 1, "disagree": 0, "too_close_to_tell": 1}, "on_each_pair's_order": {"agree": 1, "disagree": 0}}, "all methods": {"on_each_member's_sign": {"agree": 1, "disagree": 0, "too_close_to_tell": 1}, "on_each_pair's_order": {"agree": 1, "disagree": 0}}, "HSE06-D3(BJ) against r²SCAN+rVV10": {"on_each_member's_sign": {"agree": 1, "disagree": 0, "too_close_to_tell": 1}, "on_each_pair's_order": {"agree": 1, "disagree": 0}, "mean_difference": 0.0, "mean_absolute_difference_as_percent_of_the_mean_size": 3.5, "mean_absolute_difference_in_changes_between_members_as_percent_of_their_mean_size": 3.6}, "rev-vdW-DF2 against r²SCAN+rVV10": {"on_each_member's_sign": {"agree": 1, "disagree": 0, "too_close_to_tell": 1}, "on_each_pair's_order": {"agree": 1, "disagree": 0}, "mean_difference": 0.04, "mean_absolute_difference_as_percent_of_the_mean_size": 28.1, "mean_absolute_difference_in_changes_between_members_as_percent_of_their_mean_size": 29.1}, "RPBE against r²SCAN+rVV10": {"on_each_member's_sign": {"agree": 1, "disagree": 0, "too_close_to_tell": 1}, "on_each_pair's_order": {"agree": 1, "disagree": 0}, "mean_difference": 0.43, "mean_absolute_difference_as_percent_of_the_mean_size": 150.9, "mean_absolute_difference_in_changes_between_members_as_percent_of_their_mean_size": 10.9}}}, {"quantity": "the adsorption energy, in eV", "methods_and_checks": ["Plane-wave PAW DFT on slabs in the DFT code, with no zero-point terms. A learned potential proposed the structures, r²SCAN+rVV10 converged them, and any other method is a single point on those. This sort of step missed our check against measurements. Against 3 measured activation energies of hydrides' and HCl's sticking on Si(001) and Ge(001), with zero-point terms added and the lowest of our mechanisms for each, r²SCAN+rVV10 was off by 0.33 eV on average (98% of their mean size), and too low in each. On the same structures the error was 0.26 eV (77%) in HSE06-D3(BJ), 0.21 eV (62%) in rev-vdW-DF2, 0.19 eV (57%) in RPBE. An apparent activation energy of sticking is only a rough measure of the saddle's energy from the gas. RPBE has no dispersion term, so can put a state that dispersion binds, as it does a large adsorbed molecule, far too high. The methods' agreement is therefore also counted without it."], "members": [{"member": "at a threefold atom at the trench's edge and the dimer atom that it bears (bare In and bare As)", "r²SCAN+rVV10": -0.66, "HSE06-D3(BJ)": -0.75, "rev-vdW-DF2": -0.56, "RPBE": -0.15}, {"member": "at the two atoms of one dimer (bare As and bare As)", "note": "Its own record lists a doubt. Its barrier is out of a deeper well, in which a bond has already changed. ", "r²SCAN+rVV10": -0.69, "HSE06-D3(BJ)": -0.76, "rev-vdW-DF2": -0.56, "RPBE": -0.15}], "agreement": {"margin": 0.03, "all methods but RPBE": {"on_each_member's_sign": {"agree": 2, "disagree": 0}, "on_each_pair's_order": {"agree": 0, "disagree": 0, "too_close_to_tell": 1}}, "all methods": {"on_each_member's_sign": {"agree": 2, "disagree": 0}, "on_each_pair's_order": {"agree": 0, "disagree": 0, "too_close_to_tell": 1}}, "HSE06-D3(BJ) against r²SCAN+rVV10": {"on_each_member's_sign": {"agree": 2, "disagree": 0}, "on_each_pair's_order": {"agree": 0, "disagree": 0, "too_close_to_tell": 1}, "mean_difference": -0.08, "mean_absolute_difference_as_percent_of_the_mean_size": 11.9, "mean_absolute_difference_in_changes_between_members_as_percent_of_their_mean_size": null}, "rev-vdW-DF2 against r²SCAN+rVV10": {"on_each_member's_sign": {"agree": 2, "disagree": 0}, "on_each_pair's_order": {"agree": 0, "disagree": 0, "too_close_to_tell": 1}, "mean_difference": 0.115, "mean_absolute_difference_as_percent_of_the_mean_size": 17.0, "mean_absolute_difference_in_changes_between_members_as_percent_of_their_mean_size": null}, "RPBE against r²SCAN+rVV10": {"on_each_member's_sign": {"agree": 2, "disagree": 0}, "on_each_pair's_order": {"agree": 0, "disagree": 0, "too_close_to_tell": 1}, "mean_difference": 0.525, "mean_absolute_difference_as_percent_of_the_mean_size": 77.8, "mean_absolute_difference_in_changes_between_members_as_percent_of_their_mean_size": null}}}, {"quantity": "the reaction energy, in eV", "methods_and_checks": ["Plane-wave PAW DFT on slabs in the DFT code, with no zero-point terms. A learned potential proposed the structures, r²SCAN+rVV10 converged them, and any other method is a single point on those. This sort of step missed our check against measurements. Against 3 measured activation energies of hydrides' and HCl's sticking on Si(001) and Ge(001), with zero-point terms added and the lowest of our mechanisms for each, r²SCAN+rVV10 was off by 0.33 eV on average (98% of their mean size), and too low in each. On the same structures the error was 0.26 eV (77%) in HSE06-D3(BJ), 0.21 eV (62%) in rev-vdW-DF2, 0.19 eV (57%) in RPBE. An apparent activation energy of sticking is only a rough measure of the saddle's energy from the gas. RPBE has no dispersion term, so can put a state that dispersion binds, as it does a large adsorbed molecule, far too high. The methods' agreement is therefore also counted without it."], "members": [{"member": "at a threefold atom at the trench's edge and the dimer atom that it bears (bare In and bare As)", "r²SCAN+rVV10": -0.91, "HSE06-D3(BJ)": -1.02, "rev-vdW-DF2": -0.69, "RPBE": -0.33}, {"member": "at the two atoms of one dimer (bare As and bare As)", "note": "Its own record lists a doubt. Its barrier is out of a deeper well, in which a bond has already changed. ", "r²SCAN+rVV10": -0.46, "HSE06-D3(BJ)": -0.56, "rev-vdW-DF2": -0.33, "RPBE": 0.14}], "agreement": {"margin": 0.03, "all methods but RPBE": {"on_each_member's_sign": {"agree": 2, "disagree": 0}, "on_each_pair's_order": {"agree": 1, "disagree": 0}}, "all methods": {"on_each_member's_sign": {"agree": 1, "disagree": 1}, "on_each_pair's_order": {"agree": 1, "disagree": 0}}, "HSE06-D3(BJ) against r²SCAN+rVV10": {"on_each_member's_sign": {"agree": 2, "disagree": 0}, "on_each_pair's_order": {"agree": 1, "disagree": 0}, "mean_difference": -0.105, "mean_absolute_difference_as_percent_of_the_mean_size": 15.3, "mean_absolute_difference_in_changes_between_members_as_percent_of_their_mean_size": 2.2}, "rev-vdW-DF2 against r²SCAN+rVV10": {"on_each_member's_sign": {"agree": 2, "disagree": 0}, "on_each_pair's_order": {"agree": 1, "disagree": 0}, "mean_difference": 0.175, "mean_absolute_difference_as_percent_of_the_mean_size": 25.5, "mean_absolute_difference_in_changes_between_members_as_percent_of_their_mean_size": 20.0}, "RPBE against r²SCAN+rVV10": {"on_each_member's_sign": {"agree": 1, "disagree": 1}, "on_each_pair's_order": {"agree": 1, "disagree": 0}, "mean_difference": 0.59, "mean_absolute_difference_as_percent_of_the_mean_size": 86.1, "mean_absolute_difference_in_changes_between_members_as_percent_of_their_mean_size": 4.4}}}]}